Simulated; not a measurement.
{"formula": "Sr2ScPt3Ge4", "space_group": "P-4m2", "property": "Bader charges", "method": {"name": "r²SCAN, with Bader's analysis of the density", "program": "our DFT code", "known_error": "In our tests on over 100 crystals, our DFT code's and VASP's mean charges of an element differed by 0.01 e in the median, and by about 0.3 e at most, in perchlorates, where our DFT code's match a calculation with all the electrons."}, "notes": ["Sites are numbered by element in the order of the structure's list, and are given only where an element's atoms differ by 0.05 e or more.", "A Bader charge is not an oxidation state: in a salt it's usually smaller, and in an alloy it also counts how the atoms share the space.", "Our own script averages the atoms' charges, and gives any maximum of the density on a bond between two like atoms of a non-metal or metalloid to those atoms.", "Electrons between the atoms, as in an electride, count as an atom's unless the density has a maximum there.", "The values leave out spin–orbit coupling."], "structure": {"cell": {"a": 4.356, "c": 10.825}, "sites": [["Sr", "2g", 0, 0.5, 0.2589], ["Sc", "1a", 0, 0, 0], ["Pt", "1b", 0.5, 0.5, 0], ["Pt", "2g", 0, 0.5, 0.6162], ["Ge", "1c", 0.5, 0.5, 0.5], ["Ge", "1d", 0, 0, 0.5], ["Ge", "2g", 0, 0.5, 0.8527]], "relaxed_in": "r²SCAN", "starting_structure": "a calculated one from the Alexandria database"}, "values": {"mean_charges_e": {"Sr": 1.41, "Sc": 1.54, "Pt": -1.24, "Ge": -0.16}, "charges_of_unlike_sites_e": {"Pt1": -1.32, "Pt2": -1.2, "Ge1": 0.38, "Ge2": 0.4, "Ge3": -0.7}, "mean_basin_volumes_Å3": {"Sr": 18.1, "Sc": 11.8, "Pt": 26.0, "Ge": 19.8}}, "ground_state": {"method": "r²SCAN", "program": "our DFT code", "energy_above_hull_meV_per_atom": 100, "magnetic_order": "none"}, "run_times": {"this_property": ["Our DFT code, r²SCAN single point with Bader charges (10 atoms, 432 k-points): 51 s on 4 vCPUs (Intel Xeon)."]}}